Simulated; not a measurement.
{"formula": "CrOCl", "space_group": "Pmmn", "property": "the paramagnet's gap, local moments and mass enhancement, from its d electrons' repulsion", "method": {"name": "DFT+DMFT, starting from the crystal as relaxed in r²SCAN+U+rVV10 (U = 1 eV on Cr)", "program": "w2dynamics 1.1.5; Quantum ESPRESSO 7.5; TRIQS 4.0.2", "settings": {"double_counting": "following", "kelvin": 600, "anion_u": true}, "run_in": "r²SCAN+DMFT at 600 K", "by_quantity": ["band gap: r²SCAN+DMFT at 600 K, paramagnetic"], "in_general": "Dynamical mean-field theory solves open d shells' density–density repulsion by quantum Monte Carlo, without magnetic order, spin–orbit coupling or correlations between atoms. It starts from DFT, with a fixed U lowering anions' p levels. U is from linear response (±0.5 eV), and J 70% of the atom's. Gaps are mostly within 1 eV of measurement (Fe₂O₃'s is nearly doubled), γ within about threefold. Some Mott insulators stay metallic. Its bands are r²SCAN's, or PBEsol's if that loop fails, lets a d count run away or loses a high spin. In our tests its gaps on r²SCAN's and PBEsol's bands differed by up to about 0.8 eV, either way. On r²SCAN's its γ was lower in 9 of 10 metals, typically by 15%, and so further below measurement in 8. On r²SCAN's bands over a third of the high-spin oxides of Mn, Fe and Co didn't settle, and so got no values. On PBEsol's, the fluoride MnF₂'s gap is 2 to 4 eV too narrow. Quantum ESPRESSO gives the bands and U. TRIQS gives the orbitals and lattice sums, and w2dynamics the Monte Carlo, which TRIQS repeats. Our own scripts run the loop, fit the self-energy, and derive gaps, masses and γ.", "caveats": ["A broad band may give none, though it holds many states. The gap is found from a self-energy that is continued from imaginary frequencies, so gaps that differ by under about 0.4 eV may differ only by noise.", "Hund's coupling, the double counting and the use of a U on anions were chosen here to suit measured gaps, masses and heat capacities, perhaps including this crystal's."]}, "structure": {"origin_choice": 2, "cell": {"a": 3.19, "b": 3.858, "c": 7.706}, "sites": [["Cr", "2a", 0.25, 0.25, 0.1091], ["O", "2b", 0.25, 0.75, 0.0538], ["Cl", "2b", 0.25, 0.75, 0.6713]], "relaxed_in": "r²SCAN+U+rVV10 (U = 1 eV on Cr)", "starting_structure": "a calculated one from the Materials Project"}, "values": {"paramagnet's_state_by_DMFT_(insulator_semimetal_bad_metal_damped_metal_or_Fermi_liquid)": "insulator", "paramagnet's_gap_by_DMFT_in_eV": 2.6, "magnetic_ions'_share_of_the_states_at_the_poorer_edge_of_the_gap_by_DMFT_taken_as_0_if_there_is_no_gap_or_a_wide_band_sets_it_in_%": 78, "mass_enhancement_by_DMFT": null, "electronic_heat_capacity_coefficient_γ_by_DMFT_per_formula_unit_in_mJ/(mol_K²)": null, "paramagnet's_largest_lasting_local_moment_along_one_axis_by_DMFT_in_μB": 2.9, "largest_instantaneous_local_moment_along_one_axis_by_DMFT_in_μB": 3.07}, "notes_on_the_results": {"notes": ["DFT+DMFT of the paramagnet at 600 K, by w2dynamics and TRIQS on Quantum ESPRESSO's r²SCAN bands without spin (with a GGA's pseudopotentials). The p levels are lowered by a fixed U, from linear response in other compounds: 4 eV on Cl and 8 eV on O. The d shells have U from linear response in PBEsol and J at 70% of the free atom's: 5.2 and 0.70 eV for Cr.", "The paramagnet is an insulator, with a gap of 2.6 eV, where the bands have none. In their nearest 0.5 eV, the main bodies of states are 78% Cr d on the filled side and 88% Cr d on the empty one.", "Cr's d shell holds 3.94 electrons with its share of the bonds (4.22 in the bands), and that number fluctuates by ±0.77. Electrons in each orbital, lowest level first (x lies along a, and z at right angles to a and b): t₂g 1.05; t₂g (dxy) 1.06; t₂g (dyz) 1.05; eg 0.37; eg (dxz) 0.40.", "Cr's moment is 3.07 μB at any instant, as a root mean square along one axis, and 2.92 μB of that lasts rather than being screened. Its d states peak at about −1.9 and +1.7 eV from the middle of the gap. Peaks that lie over 1 eV away are rough, and may merge. A broad band may give none, though it holds many states. The gap is found from a self-energy that is continued from imaginary frequencies, so gaps that differ by under about 0.4 eV may differ only by noise."]}, "run_times": {"this_calculation": ["Quantum ESPRESSO, DFPT@PBEsol linear-response Hubbard U with its ground state (6 atoms, 1 perturbed atom, coarse k- and q-meshes): 2.5 min on 16 vCPUs (AMD EPYC)."]}}